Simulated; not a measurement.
{"fragment": "O", "formula": "O", "covered_by": "Cl*, 8 in the cell, or 7.8 a nm²", "face": "Ir(111)", "about": "Part of a network of reactions for the thermal atomic layer deposition of Ir on itself. The slab was cut from the crystal at rev-vdW-DF2's lattice (a = 3.859 Å), and is 11.1 Å thick, with its lowest 67% of atoms held. In rev-vdW-DF2's tests of this slab with Cl, CO and an adatom, a finer k-mesh than the energies' moved an energy of adsorption by up to 0.02 eV (1.0%), a wider cell (where the site was the same) by 0.05 eV (2.3%), and more held layers by 0.06 eV (2.9%), where the percentages are of those energies' mean size.", "method": "Plane-wave PAW DFT in our DFT code. rev-vdW-DF2 made the structures and vibrations, from starts that learned potentials proposed, and r²SCAN+rVV10, optB88-vdW and RPBE are single points on those structures. optB88-vdW is close kin to rev-vdW-DF2, so their agreement shows little. RPBE has no dispersion, so it binds large fragments too weakly, to the slab and to each other. A star marks what is adsorbed. Energies are electronic, with no zero-point energy unless they say so. PET-MAD ran with D3 dispersion. The slab is Ir96, with its lowest 64 atoms held, in a cell of 1.03 nm² by 27.5 Å, with a dipole correction. Its k-mesh is 2×2 shifted for structures and 3×3 shifted for energies, which are extrapolated from a Gaussian smearing of 0.2 eV. Each energy had a search for lower electronic states. rev-vdW-DF2's also tested for a magnet, and the other methods have spin only where it found one. In a bond or a structure the slab's atoms are marked (s) and the layer's (l), and z is from the slab's highest atom under the layer alone. Atoms count as bonded within 1.22 times the sum of their covalent radii plus 0.1 Å, and hollows of different stacking aren't told apart. Wavenumbers are with the slab held still, so by the reduced mass the stretch of a bond to one of its atoms is too low, by up to about half where that atom is much the lighter. The layer is held still too, so the stretch of a heavy atom's bond to one of its light atoms can be several times too low. The layer's copies are spectators, and whatever the equation names is added to them. Every structure has that same count, which stay whole on the slab but are arranged anew, and its energy is taken against the layer alone, as its own search arranged it, which needn't be the lowest way. What is added can squeeze the spectators into the rest of a small cell, which can cost more than on a wide face at this coverage. Only a metal atom that is added, bare or in a complex, may bond to spectators, and not if one of its ligands is their like. Any other bond to one counts as another species, and so as another step. Whether such a layer would form, or last at a process's temperature, isn't tested here.", "the_layer_alone_in_rev-vdW-DF2": {"copies_by_their_bonds": {"Cl to 1 Ir": 4, "Cl to 3 Ir": 4}}, "known_errors": ["Against 9 binding energies of H, O and small molecules on Ru, Rh and Ir, derived from measurements, the mean absolute error was 0.33 eV (29% of the mean size) in rev-vdW-DF2, 0.49 (43%) in r²SCAN+rVV10, 0.33 (29%) in optB88-vdW and 0.29 (25%) in RPBE. In rev-vdW-DF2, all of them were too strong. RPBE's error is mostly that of NH₃ and two alkanes, which it binds too weakly or not at all. In rev-vdW-DF2, 7 differences between them of over 0.2 eV (0.61 on average) were 25% off, and 100% had the right sign. So rev-vdW-DF2 missed our pass mark (0.2 eV and 25%, with differences under 50% off and 85% right in sign). Trends between faces are barely tested. No measured case had a halogen, a precursor or a large ligand, or was on Mo or a compound.", "That check is of clean faces. Among spectators only two values were checked, water's binding among O on Ru and CO's barrier to burning among O on Rh (with 0.44 of a layer, against the measured 0.5), and the mean absolute error was 0.18 eV (20% of the mean size) in rev-vdW-DF2, 0.33 (37%) in r²SCAN+rVV10, 0.18 (21%) in optB88-vdW and 0.27 (30%) in RPBE. These are too few for a pass.", "A lower arrangement may exist. A fragment that is no step's reactant has seldom had such a start.", "Of 161 random states and tops on covered faces, a search twice as long from another seed found one lower by over 0.1 eV for 29 (18%), by 1.12 eV at most, and only a higher one for 25. It found one for 1 of the 2 that had none.", "In 14 random cases with no spin in the narrower cells, VASP's r²SCAN+rVV10 gave the saddles' heights over their two ends within 0.008 eV of this program's on average (1.0% of their mean size), and 0.04 eV at worst."], "search": "The learned potential PET-MAD relaxed 72 starts, and then 32 changes to the lowest. Some were set aside, as it bonded to a spectator (16 starts). Another learned potential relaxed the lowest again. DFT relaxed 4 of the proposed structures.", "reaction": "H2O(g) → O* + H2(g)", "its_energy_eV": {"covered": {"rev-vdW-DF2": 1.35, "r²SCAN+rVV10": 1.33, "optB88-vdW": 1.31, "RPBE": 1.93, "range": "0.62 eV, 42% of their mean size (0.04 eV without RPBE)", "signs": "agree"}, "clean": {"rev-vdW-DF2": 0.44, "r²SCAN+rVV10": 0.42, "optB88-vdW": 0.4, "RPBE": 0.85}}, "rise_from_the_clean_face_eV": {"rev-vdW-DF2": 0.9, "r²SCAN+rVV10": 0.91, "optB88-vdW": 0.92, "RPBE": 1.09, "range": "0.19 eV, 20% of their mean size (0.02 eV without RPBE)", "signs": "agree"}, "in_rev-vdW-DF2": {"bonded": "O to 3 Ir", "bonded_on_the_clean_face": "O to 3 Ir", "bonds_to_the_slab_Å": {"O1–Ir(s)": [2.02, 2.02, 2.02]}, "bader_charge_e": -0.76, "work_function_eV": {"the_layer_alone": 6.01, "with_it": 5.93}, "wavenumbers_cm-1": "416 419 491", "to_the_nearest_spectators_Å": ["O1–Cl(l) 3.14", "O1–Cl(l) 3.14", "O1–Cl(l) 3.31"], "structure_Å": "O1 0.00 0.00 1.20; Ir(s) -1.45 0.83 0.06; Ir(s) 0.00 -1.67 0.06; Ir(s) 1.41 0.81 0.00; Cl(l) -0.77 -2.93 2.05; Cl(l) -2.92 0.79 2.06; Cl(l) 2.80 1.62 1.89"}, "run_times": ["a search for a fragment's layers with the learned potential PET-MAD (112 atoms): 2,053 s on 16 vCPUs (AMD EPYC).", "anneals by molecular dynamics, and relaxations with a learned potential, and not DFT (104 atoms): 101 s on one shared H100.", "relaxations with a learned potential, and not DFT, 2 runs (104 to 105 atoms): 1 to 2 s each on one shared H100.", "rev-vdW-DF2 relaxation of a slab in our DFT code, 9 runs (104 to 105 atoms): 65 to 178 s each on 16 vCPUs (AMD EPYC, Intel Xeon).", "rev-vdW-DF2 single point on a slab in our DFT code, with a search for lower electronic states, 3 runs (104 to 105 atoms): 75 to 602 s each on 16 vCPUs (AMD EPYC).", "a search for a fragment's poses with the learned potential PET-MAD (97 atoms): 48 s on 16 vCPUs (AMD EPYC).", "a search for a fragment's poses among spectators with the learned potential PET-MAD (105 atoms): 412 s on 16 vCPUs (AMD EPYC).", "r²SCAN+rVV10 single point on a slab in our DFT code, with a search for lower electronic states, 2 runs (104 to 105 atoms): 242 to 519 s each on 16 vCPUs (AMD EPYC, Intel Xeon).", "optB88-vdW single point on a slab in our DFT code, with a search for lower electronic states, 2 runs (104 to 105 atoms): 56 to 128 s each on 16 vCPUs (AMD EPYC).", "RPBE single point on a slab in our DFT code, with a search for lower electronic states, 2 runs (104 to 105 atoms): 60 to 211 s each on 16 vCPUs (AMD EPYC, Intel Xeon).", "rev-vdW-DF2 force constants of an adsorbate by finite differences in our DFT code (105 atoms): 182 s on 16 vCPUs (AMD EPYC)."]}